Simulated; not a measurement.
{"formula": "Pt3Zn", "space_group": "Cmmm", "property": "orbital make-up of the electronic states", "method": {"name": "r²SCAN, with Löwdin's projections of the states", "program": "our DFT code", "known_error": "In our tests on 61 crystals, our DFT code and VASP agreed within 0.05 eV on a centre and 1 point on a share nine times in ten, but another choice of orbitals often changes a share by 10 to 60% of itself, and typically moves a centre by 0.1 eV, or by 0.3 for an early metal's d and 0.7 for a metal's p."}, "notes": ["Our DFT code projects the states on free atoms' orbitals, made orthogonal by Löwdin's method, and our own script averages over energy, so counts and shares are approximate.", "A shell's centre is the mean energy of the middle 80% of its filled states, over all its element's atoms, and its marks are the means around their 10% and 90% points. Its count includes its share of the bonds, so a formally empty shell has one too.", "In our tests against measurement (in arXiv:1505.05245 and arXiv:2007.11150), r²SCAN put the d states of Zn and Cd 1.6 to 3.2 eV too high.", "Energies are from the Fermi level, and states are counted down to −12 eV, or −17 for Zn 3d. A shell may have gaps between its marks, so its centre is a mean and needn't be a level. Weight in a distant band can pull a mark far out, and the centre too.", "Densities of states are of both spins, and are converged to about 5%, except beside narrow peaks and in dips. Those at the Fermi level are averaged over about 0.1 eV, so beside a steep edge they take in its tail.", "The rest of the states lies in shells that aren't named, such as most elements' outer s, or in no orbital, as between the atoms. Most metals' empty p shells aren't projected on, so their neighbours' counts and shares take in part of that weight.", "These states are calculated without spin–orbit coupling, which would split Pt 5d."], "structure": {"cell": {"a": 5.6, "b": 7.56, "c": 2.797}, "sites": [["Pt", "2a", 0, 0, 0], ["Pt", "4f", 0.25, 0.25, 0.5], ["Zn", "2b", 0.5, 0, 0]], "relaxed_in": "r²SCAN", "starting_structure": "a calculated one from the Alexandria database"}, "values": {"filled_shells": {"Pt 5d": {"electrons_per_atom": 9.0, "centre_eV": -3.46, "lower_mark_eV": -6.2, "upper_mark_eV": -1.0}, "Zn 3d": {"electrons_per_atom": 10.0, "centre_eV": -7.35, "lower_mark_eV": -7.7, "upper_mark_eV": -6.2}}, "states_at_the_fermi_level_per_eV_per_atom": 0.71, "mean_states_per_eV_per_atom_in_ranges_from_the_fermi_level": {"−1.5 to 0 eV": 0.81, "−0.3 to 0 eV": 0.69, "0 to 0.3 eV": 0.65, "0 to 1.5 eV": 0.39}, "shares_at_the_fermi_level_percent": {"Pt 5d": 87, "the rest": 13}, "states_at_the_fermi_level_per_eV_per_atom_of_its_element": {"Pt 5d": 0.82, "Zn 3d": 0.006}}, "ground_state": {"method": "r²SCAN", "program": "our DFT code", "energy_above_hull_meV_per_atom": 0, "magnetic_order": "none"}, "notes_on_the_results": {"notes": ["Within 1.5 eV of the Fermi level the density of states, per eV and atom and averaged over about 0.1 eV, is highest (1.29) at the lower end of that range. Within 1.5 eV of the Fermi level it is lowest (0.26) at +0.95 eV."]}, "run_times": {"this_property": ["Our DFT code, r²SCAN single point with density of states (4 atoms, 832 k-points, 5,175-point k-mesh for the density of states): 43 s on 4 vCPUs (Intel Xeon)."]}}